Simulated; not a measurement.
{"formula": "MgAl2SiN4", "space_group": "I-42m", "property": "band gap under pressure", "method": {"name": "r²SCAN, from cells of slightly less and more volume with the shape and atoms relaxed, at 0 K", "program": "dft", "known_error": "In our tests of r²SCAN on nine mostly stiff crystals without moments, the gap's dE/d ln V was on average 1.0 eV from the measured one and its dE/dP 7 meV per GPa, though a soft crystal's error per GPa can be many times that."}, "notes": ["The remaining notes are on the crystal's structure and ground state.", "The gap in r²SCAN is typically 20 to 30% too narrow, by our tests."], "caution": "Some of these results are doubtful; see the notes after them.", "values": {"gap_slope_with_pressure_meV_per_GPa": 3.4, "gap_slope_with_log_volume_eV": -0.69, "least_direct_gap_slope_with_log_volume_eV": -0.31, "hydrostatic_bulk_modulus_GPa": 202}, "structure": {"cell": {"a": 4.466, "c": 8.417}, "sites": [["Mg", "2a", 0, 0, 0], ["Al", "4d", 0, 0.5, 0.25], ["Si", "2b", 0, 0, 0.5], ["N", "8i", 0.2211, 0.2211, 0.3737]], "relaxed_in": "r²SCAN", "starting_structure": "a calculated one from the Alexandria database"}, "ground_state": {"method": "r²SCAN", "program": "dft", "energy_above_hull_meV_per_atom": 43, "band_gap_eV": 3.81, "magnetic_order": "none"}, "notes_on_the_results": {"notes": ["With 2% less and more volume (steps of 0.02 in ln V), and the shape and atoms relaxed, the pressure changes by +4.19 and −3.88 GPa, which is a bulk modulus of 202 GPa. Each 1% of volume changes a by 0.31% and c by 0.38%.", "The r²SCAN gap changes by +13 meV when squeezed and by −14 meV when stretched, so dE/d ln V is −0.69 eV and dE/dP is 3.4 meV per GPa.", "The least direct gap changes by +6 meV when squeezed and by −7 meV when stretched, so its dE/d ln V is −0.31 eV and its dE/dP is 1.5 meV per GPa.", "A slope of under 1 eV in the volume is within the method's error, so even its sign is unsure."]}, "run_times": {"this_property": ["r²SCAN relaxation in a fixed cell, 7 runs (8 atoms, 432 k-points): from 7 s (1 step) to 13 s (3 steps) on 4 vCPUs, summing to 70 s.", "r²SCAN single point with band energies, 3 runs (8 atoms, 5×5×5 k-mesh): from 5 s (bands at 39 k-points) to 8 s (bands at 49 k-points) on 4 vCPUs (AMD EPYC), summing to 19 s.", "Together these used 5.9 vCPU-minutes."]}}